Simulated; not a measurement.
{"formula": "SrTiN2", "space_group": "P4/nmm", "property": "point defect", "of": {"defect": "interstitial Sr"}, "method": {"name": "HSE06 supercell at one k-point, with the atoms held where r²SCAN left them after a search in PBEsol, and corrected for its size", "program": "VASP 6.6.1, with our DFT code for the band gap and the permittivities, and pydefect 0.10.1 for the correction", "known_error": "This sort of defect wasn't checked systematically, but donors' levels deeper than 0.1 eV were 0.3 eV from measured ones on average, and anion vacancies' 0.5 eV."}, "notes": ["Charges from +2 to 0 were calculated, in a supercell of 64 atoms whose images lie 10.9 Å apart. There, at one mean-value k-point, away from Γ, VASP relaxed six defect structures with PBEsol, and then, with r²SCAN, the best at each charge that the defect held. A relaxation stops, often at its first step in the second functional, once it is predicted to gain under 4 meV more in the first or 8 meV in the second, and that gain is counted. One that runs out of steps may have up to 50 meV left. The size correction (after Kumagai and Oba) uses a static permittivity of 19 to 28 by axis.", "Only its likeliest places were calculated, so a lower one may have been missed. Only the nearest neighbours are listed, so longer bonds may be left out.", "A shallow level's depth isn't the hybrid's own, since the model takes its mass and permittivity from the study in r²SCAN.", "The remaining notes are on the crystal's structure and ground state.", "The gap in r²SCAN is typically 20 to 30% too narrow, by our tests."], "caution": "Some of these results are doubtful; see the notes after them.", "structure": {"origin_choice": 2, "cell": {"a": 3.879, "c": 7.706}, "sites": [["Sr", "2c", 0.25, 0.25, 0.3382], ["Ti", "2c", 0.25, 0.25, 0.9133], ["N", "2a", 0.75, 0.25, 0], ["N", "2c", 0.25, 0.25, 0.6765]], "relaxed_in": "r²SCAN", "starting_structure": "a calculated one from the Materials Project"}, "values": {"host_band_gap_eV": 1.96, "stable_charges": [2, 1, 0], "further_charges_may_be_stable": true, "transition_levels": [{"charges": "+2/+1", "above_valence_band_eV": 1.93, "below_conduction_band_eV": 0.03, "kind": "shallow donor"}, {"charges": "+1/0", "above_valence_band_eV": 1.96, "below_conduction_band_eV": 0.0, "kind": "shallow donor"}]}, "ground_state": {"method": "r²SCAN", "program": "our DFT code", "energy_above_hull_meV_per_atom": 0, "magnetic_order": "none"}, "notes_on_the_results": {"notes": ["VASP then ran HSE06 on two of the defect's structures and on the perfect cell, with the atoms held. Those are the states that were stable in r²SCAN or might become so, and the hybrid hasn't tested any other charge. The valence-band top is the perfect cell's highest level, moved by r²SCAN's step from its k-point to the true top, and the gap of 2.0 eV is HSE06's by our DFT code.", "As the Fermi level rises through the gap, the defect's charge goes from +2 to +1, then 0. (+2/+1) is shallow: no deeper state of its electron was found, and a hydrogen-like model with a calculated band mass of 0.32 free-electron masses binds it by roughly 0.029 eV. (+1/0) is shallow: no deeper state of its electron was found, and a hydrogen-like model with a calculated band mass of 0.32 free-electron masses binds it by under 0.01 eV. No negative state was found to be stable in the gap.", "Counting from the valence-band top, the study from r²SCAN's energies, in the same gap, has (+2/+1) shallow, about 0.029 eV from the conduction-band bottom by a hydrogen-like model; (+1/0) shallow, under 0.01 eV from the conduction-band bottom by a hydrogen-like model.", "At a charge of +2, it has 4 N at 2.38 Å and 4 Sr at 2.81 Å.", "In HSE06 some of the charge is in a band at a charge of +1, so that state is left out.", "No run was made at a negative charge, since the search stops where PBEsol shows no level of the defect's own for more electrons, so such a state isn't ruled out.", "These further numbers aren't settled. A state at a charge of +1 isn't counted, since some of the charge is in a band. If it is counted, then by HSE06's own states, at +2 and +1, (+2/+1) lies 0.34 eV inside the conduction band. The energy of so spread an electron depends on the cell. At its one k-point, the perfect crystal's lowest empty level lies 0.72 eV above the conduction-band bottom, and the electron gains up to 0.14 eV by exchange with itself."]}, "run_times": {"this_property": ["Our DFT code, r²SCAN single point (8 atoms, 72 k-points): 4 s on 4 vCPUs (AMD EPYC).", "Our DFT code, HSE06 single point with band energies (8 atoms, 128 k-points, bands at 4 k-points): 36 s on 16 vCPUs (Intel Xeon).", "Our DFT code, r²SCAN single point with band energies (8 atoms, 216 k-points, bands at 4 k-points): 6 s on 4 vCPUs (Intel Xeon 6975P-C).", "Our DFT code, r²SCAN DFPT Γ-point phonons, permittivity and Born charges with their ground state (8 atoms, 192 k-points, further k-points of its own for the field's response): 53 s on 4 vCPUs (Intel Xeon 6975P-C).", "pydefect, finite-size charge corrections, 7 runs: 2 to 4 s each on 4 vCPUs (AMD EPYC), summing to 18 s.", "Its runs, timed or not, include those on the perfect crystal, and the semilocal search for the defect's structures."]}}